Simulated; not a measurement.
{"formula": "YScCuAg", "space_group": "P4mm", "property": "optical response and colour of a metal", "method": {"name": "r²SCAN", "program": "dft", "known_error": "In our tests on 21 metals, its reflectance near 633 nm missed the measured one by 4 percentage points in the median, but by 19 to 28 in copper, TiN and AuAl₂, and in an earlier test by 38 in VN."}, "notes": ["The spectrum is that of independent particles, without local fields or spin–orbit coupling. The free electrons' damping isn't calculated, but taken as 0.1 eV. The transitions between bands are smeared by 0.1 eV, and their lifetimes, which would smooth peaks and dips, are left out.", "A reflectance is a flat surface's at normal incidence, and the colour is that of its mirror reflection in daylight. They and ε are means over polarisations. The film is free-standing and has that mean ε, and the sunlight is AM1.5G. The sphere is far smaller than the wavelength, and a value for a range is a mean over photon energy. The dip is the lowest clear local minimum from 390 to 750 nm, and its place is only rough.", "r²SCAN puts the filled d bands of Cu and Ag too high, so any transitions from them begin too low, in a true metal by some tenths of an eV.", "The lowest plasmon is taken as the first energy at which ε₁ rises through zero with an ε₂ under 2, or under 5 if that zero is sharp. The strongest peak of energy loss can lie far higher. Over 8 eV ε₁ often grazes zero, so the plasmon can be many eV wide, and another zero could have counted. Its energy hasn't been tested against measurement."], "structure": {"cell": {"a": 3.408, "c": 6.977}, "sites": [["Y", "1a", 0, 0, 0], ["Sc", "1a", 0, 0, 0.4688], ["Cu", "1b", 0.5, 0.5, 0.2659], ["Ag", "1b", 0.5, 0.5, 0.7069]], "relaxed_in": "r²SCAN", "starting_structure": "a calculated one from the Alexandria database"}, "values": {"unscreened_plasma_energy_of_free_electrons_eV": 4.31, "least_unscreened_plasma_energy_over_polarisations_eV": 3.43, "polarisation_of_plasmon_and_onset": "across c", "lowest_plasmon_eV": 11.78, "interband_onset_eV": null, "reflectance_percent": {"450 nm": 33, "550 nm": 46, "633 nm": 49, "650 nm": 51}, "permittivity_at_633_nm": {"ε1": -3.2, "ε2": 8.7}, "dip_in_reflectance": {"wavelength_nm": 390, "reflectance_percent": 31}, "interband_ε2": {"0.5 eV": 95, "0.75 eV": 60, "1 eV": 23, "1.25 eV": 11, "1.5 eV": 8.4, "2 eV": 8.5, "3 eV": 6.6, "5 eV": 7.0}, "plasmonic_quality_−ε1/ε2_at_633_nm": 0.37, "colour_CIELAB": {"L*": 73, "a*": -2, "b*": 13, "C*": 13}, "sunlight_absorbed_by_an_opaque_piece_percent": 39, "daylight_through_a_10_nm_film_percent": 45, "width_of_hyperbolic_range_eV": 0.0, "absorption_of_a_small_sphere_in_water_um2_per_um3": {"400 to 700 nm": 29, "700 to 1350 nm": 8.0}, "mean_interband_ε2_from_800_to_2500_nm": 35}, "ground_state": {"method": "r²SCAN", "program": "dft", "energy_above_hull_meV_per_atom": 36, "magnetic_order": "none"}, "notes_on_the_results": {"notes": ["The free electrons' plasma energy is 4.31 eV (4.7 across c and 3.4 along c). The plasmon is given for light polarised across c, where the crystal conducts best. That polarisation's ε₁ first rises through zero at 2.65 eV, but with an ε₂ of 6.4 that is too damped to count as a plasmon. The lowest zero that is sharp, or has little loss, is the plasmon at 11.78 eV.", "Up to 8 eV, the mean ε₂ of the transitions between bands has a local peak of 8.3 at 3.6 eV. For light polarised across c, the ε₂ of the transitions between bands is already over 1 at 0.3 eV, the lowest energy that is looked at, so no onset is given. A clear window, in which it stays under 1 just above the plasmon, is looked for only where the plasmon lies under 5 eV.", "At 633 nm, depending on the polarisation, it reflects 50% across c and 47% along c, a contrast of 3 points.", "Between 0.5 and 5 eV, a small sphere of it in water absorbs with its most prominent peak at 2.60 eV, where its cross-section for each volume is 36 μm² per μm³ and ε is −1.7 + 6.7i for the polarisation that absorbs most. By 5 eV that cross-section has risen further, to 56. The sphere's plasmon needs ε₁ near −3.5 and a small ε₂.", "From 5.39 eV to 6.11 eV, ε₁ is negative for one polarisation and positive for another, and that is the widest of several such stretches. But to count as hyperbolic it has to be larger in size than ε₂ in both, and no such range is 0.05 eV wide. Within that stretch it comes nearest at 5.56 eV, where ε is −1.4 + 7.8i across c and 1.2 + 6.9i along c."]}, "run_times": {"this_property": ["r²SCAN single point with independent-particle optics (4 atoms, 810 k-points, 405-point k-mesh for the optics, 66 bands, k·p interpolation between the k-points): 37 s on 4 vCPUs (AMD EPYC)."]}}